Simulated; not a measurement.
{"formula": "C6H6CuN8O4", "space_group": "P2_1/c", "property": "band gap", "method": {"name": "HSE06, without phonons or spin–orbit coupling", "program": "dft", "known_error": "In our tests on nine magnetic oxides of copper, HSE06's gap was always wider than the measured one, by 1.4 eV on average."}, "notes": ["The least direct gap is taken within one spin.", "Excitations within a partly filled d shell can absorb light far below this gap.", "Coordinates of k are in the reciprocal axes of the conventional cell.", "The remaining notes are on the crystal's structure and ground state.", "r²SCAN+rVV10 can choose the wrong magnetic order, or give one to a crystal that really has none."], "caution": "The crystal's structure or ground state is in some doubt; see the notes after the results.", "values": {"band_gap_eV": 4.23, "gap_type": "between opposite spins", "valence_top_at": "zone-boundary point k = (0.5, 0, 0)", "conduction_bottom_at": "Γ", "least_direct_gap_eV": 4.63, "least_direct_gap_at": "Γ", "sizes_of_the_largest_moments_within_atomic_spheres_μB": {"Cu": 0.73}}, "structure": {"cell": {"a": 4.682, "b": 11.796, "c": 9.11, "beta": 101.73}, "sites": [["Cu", "2a", 0, 0, 0], ["C", "4e", 0.1835, 0.2188, 0.0435], ["C", "4e", 0.3212, 0.1718, 0.4986], ["C", "4e", 0.3282, 0.6119, 0.7704], ["O", "4e", 0.0827, 0.2154, 0.1582], ["O", "4e", 0.1822, 0.1385, 0.9498], ["N", "4e", 0.2768, 0.0108, 0.6654], ["N", "4e", 0.3237, 0.5303, 0.6709], ["N", "4e", 0.4271, 0.1001, 0.6273], ["N", "4e", 0.4294, 0.5309, 0.2868], ["H", "4e", 0.1612, 0.6752, 0.7738], ["H", "4e", 0.1579, 0.1246, 0.4194], ["H", "4e", 0.5019, 0.1917, 0.4443]], "relaxed_in": "r²SCAN+rVV10", "starting_structure": "a measured one from the Crystallography Open Database"}, "ground_state": {"method": "r²SCAN+rVV10", "program": "dft", "energy_above_hull_meV_per_atom": 303, "band_gap_eV": 1.9, "magnetic_order": "ferromagnetic", "kind_of_order_is_decided_in_this_method": false}, "notes_on_the_results": {"notes": ["The valence top is in the majority spin, and the conduction bottom in the other.", "The remaining notes are on the crystal's structure and ground state.", "Its volume ends 6% smaller than in the measured structure from which it began. The calculation leaves out thermal and zero-point expansion.", "The magnetic order is undecided, since the lowest states are too close to rank with confidence."]}, "run_times": {"this_property": ["HSE06 single point with band energies (50 atoms, 20 k-points, bands at 6 k-points, spin-polarised): 1.9 min on 16 vCPUs (AMD EPYC)."]}}